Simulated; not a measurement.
{"formula": "C", "space_group": "P6_3/mmc", "property": "relaxed structure and formation energy", "method": {"name": "r²SCAN+rVV10", "program": "dft", "known_error": "On layered crystals in our tests, it missed measured formation enthalpies by 0.08 eV per atom and volumes by 1.9% on average. Its competing phases and elements may have used one too. Put on one zero, their energies agreed within 0.13 meV per atom in nine of ten, but about one magnetic run in fifty ended in another state."}, "notes": ["A learned potential took the relaxation's first steps, and DFT finished it. No distortion of lower symmetry was looked for, except any that an order of spins or orbitals brings, so the crystal may be unstable against one.", "The hull is built from a list of measured and predicted phases of these elements, in the same method. Most of those were relaxed by a learned potential and then loosely by DFT, which in a few left the potential's cell as it was.", "A label such as C1 counts that element's sites, in the structure's order."], "caution": "Some of these results are doubtful; see the notes after them.", "structure": {"cell": {"a": 2.455, "c": 6.679}, "sites": [["C", "2b", 0, 0, 0.25], ["C", "2c", "1/3", "2/3", 0.25]], "relaxed_in": "r²SCAN+rVV10", "before_relaxation": {"source": "a calculated one from the Materials Project", "space_group": "P6_3/mmc", "cell": {"a": 2.456, "c": 12.046}, "sites": [["C", "2b", 0, 0, 0.25], ["C", "2c", "1/3", "2/3", 0.25]]}}, "values": {"formation_energy_eV_per_atom": 0.0, "energy_above_hull_meV_per_atom": 0, "cohesive_energy_eV_per_atom": 7.71, "band_gap_eV": 0.0, "states_at_fermi_level_per_eV_per_atom": 0.004, "unenhanced_sommerfeld_coefficient_mJ_per_K2_per_mol_of_atoms": 0.009, "density_g_per_cm3": 2.29, "volume_Å3_per_atom": 8.72, "magnetic_order": "none", "dimensions_of_bonding": 2, "is_polar": false, "nearest_neighbours_Å": {"C–C": 1.42}, "neighbours": {"C1": "3 C at 1.42 Å", "C2": "3 C at 1.42 Å"}}, "measured": ["Measured at an unlisted temperature: a = 2.464 Å and c = 6.711 Å (Trucano and Chen, Nature, 1975; COD 9011577). The relaxed volume is 1.2% smaller.", "The measured bulk modulus is 33.8 GPa, by high-pressure compression (quoted by Sun et al., Angewandte Chemie International Edition, 2020).", "The measured Debye temperature is 413 K, in the low-temperature limit (quoted by KnowledgeDoor's Elements Handbook).", "The measured heat capacity is 8.52 J/(K·mol of atoms), at 298 K (assessed by Robie and Hemingway, U.S. Geological Survey Bulletin 2131, 1995).", "The measured standard entropy is 5.74 J/(K·mol of atoms), at 298 K (assessed by Robie and Hemingway, U.S. Geological Survey Bulletin 2131, 1995).", "The measured thermal conductivity of the lattice is 6.5 W/(m K), along c, at room temperature, by time-domain thermoreflectance, on highly ordered pyrolytic graphite (Jiang et al., arXiv:1704.02358, 2017).", "The measured thermal conductivity of the lattice is 1900 ± 240 W/(m K), in the basal plane, at room temperature, by time-domain thermoreflectance, on highly ordered pyrolytic graphite (Jiang et al., arXiv:1704.02358, 2017).", "The measured highest zone-centre phonon that isn't an LO mode is 1588 cm⁻¹ (quoted by Mohr et al., arXiv:0705.2418, 2007).", "The measured Sommerfeld coefficient is 0.0138 mJ/K² per mole of formula units, below 1.2 K, from the heat capacity, on natural Madagascar graphite (quoted by Pérez-Castañeda et al., arXiv:1302.5664, 2013).", "The measured work function is 4.5 ± 0.1 eV, on the (0001) face, for a surface cleaved in ultrahigh vacuum, at room temperature, by ultraviolet photoemission spectroscopy, on highly ordered pyrolytic graphite (Kowalczyk et al., ACS Applied Materials & Interfaces, 2022).", "The measured energy to part the layers is 24.3 meV/Å², with a calculated correction from twisted to ABAB stacking, from 22 to 198 °C, by self-retraction of sheared flakes, on highly ordered pyrolytic graphite (Wang et al., Nature Communications, 2015).", "The measured elastic constants are C₁₁ = 1109 GPa, C₁₂ = 139 GPa and C₄₄ = 4.95 GPa, at room temperature, by inelastic x-ray scattering, on a single crystal (quoted by Yousefpour and Bhattacharya, arXiv:2612.09144, 2026).", "The measured elastic constant C₁₃ is 0 ± 3 GPa, by inelastic x-ray scattering, on a single crystal (quoted by Savini et al., arXiv:1008.3639, 2010).", "The measured elastic constant C₃₃ is 36.5 GPa (quoted by Gould et al., arXiv:1311.5899, 2013).", "Measured: Sommerfeld coefficient 0.0138 mJ/(K²·mol of atoms) (graphite).", "Measured: Sommerfeld coefficient 0.0138 mJ/(K²·mol of atoms) (graphite, single crystal, natural crystal, measured down to 0.4 K, low-temperature calorimetry).", "Measured: band gap 0.0 eV (graphite, 0 K).", "Measured: cohesive energy 7.39 eV per atom (graphite).", "Measured: cohesive energy 7.428 eV per atom (graphite, 298 K).", "Measured: cohesive energy 716.67 kJ/mol (graphite, standard enthalpy of atomisation, not 0 K energy).", "Measured: density 2.25 g/cm³ (graphite, fibre).", "Measured: density 3.52 g/cm³ (hexagonal diamond (lonsdaleite, 2H), theoretical density from lattice constants).", "Measured: density 3.51 g/cm³ (lonsdaleite (hexagonal diamond), calculated density).", "Measured on C (diamond, Fd-3m): formation enthalpy 1.9 kJ/mol (from graphite).", "Measured on C (diamond, Fd-3m): formation enthalpy 1.895 kJ/mol (298 K).", "Measured on C (diamond, Fd-3m): formation enthalpy 1.9 kJ/mol.", "Measured: volume 8.82 Å³/atom (diffraction)."], "notes_on_the_results": {"notes": ["The states at the Fermi level are averaged over about 0.1 eV. The mesh of k-points doesn't resolve so few, so they and the Sommerfeld coefficient are only rough.", "The crystal's relaxation moved far from the starting structure.", "The strongest bonds, judged by their lengths, form layers, and the shortest contact between those is C–C at 3.34 Å.", "The formation energy is relative to graphite.", "Another structure of this formula, a measured one (COD 1200018) in space group R-3m, is level with the crystal, and has nearly the same volume.", "No moments survive from a start with parallel spins.", "It has no gap, as the valence and conduction bands overlap, by at least 0.03 eV.", "Its bands, in r²SCAN+rVV10, touch or overlap only slightly, and that functional can close a real gap."]}, "run_times": {"relaxation_and_ground_state": ["The learned potential PET-MAD, first guess at the structure, which DFT may not use (4 atoms): 14 s on 4 vCPUs (AMD EPYC).", "r²SCAN+rVV10 single point (4 atoms, 162 k-points, spin-polarised): 6 s on 4 vCPUs (AMD EPYC).", "r²SCAN+rVV10 relaxation, 2 runs (4 atoms): 6 s (1,350 k-points, 6 steps) and 8 s (432 k-points, 15 steps) on 4 vCPUs (AMD EPYC).", "r²SCAN+rVV10 relaxation (4 atoms, 7,290 k-points, 6 steps): 7 s on 16 vCPUs (AMD EPYC).", "r²SCAN+rVV10 single point with band energies, 3 runs (4 atoms, 1,536 k-points): from 5 s (bands at 20 k-points) to 6 s (bands at 462 k-points) on 4 vCPUs (AMD EPYC), summing to 16 s.", "r²SCAN+rVV10 single point with band energies (4 atoms, 1,536 k-points, bands at 1,314 k-points): 6 s on 16 vCPUs (AMD EPYC).", "Together these used 6.8 vCPU-minutes."]}}